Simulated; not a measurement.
{"formula": "Sn6As2TeS3", "space_group": "C2/m", "property": "band gap", "method": {"name": "HSE06, without phonons or spin–orbit coupling, but for the values that name the coupling", "program": "dft", "known_error": "In our tests HSE06 closed several narrow gaps, of up to 0.3 eV, and an optical one of 0.75 eV. A zero can also be false where the real crystal has a lower symmetry."}, "notes": ["The calculation keeps the crystal's symmetry, so it could miss a gap that needs orbitals or charges to order, or atoms to pair."], "caution": "The crystal's structure or ground state is in some doubt; see the notes after the results.", "values": {"band_gap_eV": 0.0, "band_gap_with_spin_orbit_eV": 0.0}, "structure": {"cell": {"a": 17.464, "b": 4.062, "c": 8.574, "beta": 97.46}, "sites": [["Sn", "4i", 0.165, 0, 0.568], ["Sn", "4i", 0.1912, 0, 0.0972], ["Sn", "4i", 0.4928, 0, 0.7331], ["As", "4i", 0.3255, 0, 0.689], ["Te", "2a", 0, 0, 0], ["S", "2c", 0, 0, 0.5], ["S", "4i", 0.353, 0, 0.2359]], "relaxed_in": "r²SCAN+rVV10", "starting_structure": "a calculated one from the Alexandria database"}, "ground_state": {"method": "r²SCAN+rVV10", "program": "dft", "energy_above_hull_meV_per_atom": 89, "band_gap_eV": 0.0, "band_gap_with_spin_orbit_eV": 0.0, "magnetic_order": "none"}, "notes_on_the_results": {"notes": ["When HSE06 is made self-consistent with spin–orbit coupling, there is still no gap.", "The remaining notes are on the crystal's structure and ground state.", "The crystal's relaxation moved far from the starting structure."]}, "run_times": {"this_property": ["HSE06 single point with band energies (12 atoms, 64 k-points, bands at 10 k-points): 39 s on 16 vCPUs (AMD EPYC).", "r²SCAN+SOC single point with band energies (12 atoms, 108 k-points, with a search for the band edges over many further k-points): 49 s on 16 vCPUs (AMD EPYC).", "HSE06+SOC single point with band energies (12 atoms, 64 k-points, bands at 5 k-points): 3.5 min on 32 vCPUs (AMD EPYC).", "r²SCAN single point (12 atoms, 36 k-points): 9 s on 4 vCPUs (AMD EPYC).", "r²SCAN single point (12 atoms, 360 k-points): 13 s on 16 vCPUs (AMD EPYC).", "r²SCAN single point with band energies (12 atoms, 160 k-points, bands at 229 k-points): 18 s on 16 vCPUs (AMD EPYC).", "Together these used 2.4 vCPU-hours."]}}